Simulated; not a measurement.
{"formula": "AgZnGaS3", "space_group": "Cm", "property": "point defect", "of": {"defect": "Sm on Ag's site"}, "method": {"name": "r²SCAN supercell at one k-point, searched from several starting structures in PBEsol, corrected for its size, and set against HSE06's band edges, with the 4f electrons of Sm held in the core, as many as Sm³⁺ has", "program": "VASP 6.6.1, with our DFT code for the band edges and the permittivity, and pydefect 0.10.1 for the correction", "known_error": "This sort of defect wasn't checked systematically, but donors' levels deeper than 0.1 eV were 0.4 eV from measured ones on average, and anion vacancies' 0.6 eV; any level at which the 4f shell of Sm gains or loses an electron is missing, and so is any charge that needs one; formation energies were 0.5 eV off for Schottky and Frenkel pairs, nearly all in halides, and a like calculation of neutral oxygen vacancies was 0.8 eV off."}, "notes": ["Charges from +2 to 0 were calculated, in a supercell of 48 atoms whose images lie 9.5 Å apart. There, at one mean-value k-point, away from Γ, VASP relaxed twelve defect structures with PBEsol, and then, with r²SCAN, the best at each charge that the defect held. A relaxation stops, often at its first step in the second functional, once it is predicted to gain under 4 meV more in the first or 8 meV in the second, and that gain is counted. One that runs out of steps may have up to 50 meV left. The size correction (after Kumagai and Oba) uses a static permittivity of 8.6 to 9.4 by axis.", "Only the nearest neighbours are listed, so longer bonds may be left out.", "The remaining notes are on the crystal's structure and ground state.", "r²SCAN puts Cu's and Ag's filled d levels too high, so such a compound's gap is typically 0.6 to 1.1 eV too narrow, and can close."], "caution": "Some of these results are doubtful; see the notes after them.", "structure": {"cell": {"a": 12.933, "b": 3.798, "c": 5.666, "beta": 115.86}, "sites": [["Ag", "2a", 0, 0, 0], ["Zn", "2a", 0.3326, 0, 0.3155], ["Ga", "2a", 0.6638, 0, 0.6643], ["S", "2a", 0.1777, 0, 0.4378], ["S", "2a", 0.4986, 0, 0.6981], ["S", "2a", 0.8182, 0, 0.0662]], "relaxed_in": "r²SCAN", "starting_structure": "a calculated one, made by putting other elements into a structure from the Materials Project or the Crystallography Open Database and relaxing it with the learned potential PET-OMat"}, "values": {"host_band_gap_eV": 1.93, "stable_charges": [2, 0], "further_charges_may_be_stable": true, "transition_levels": [{"charges": "+2/0", "above_valence_band_eV": 1.56, "below_conduction_band_eV": 0.38}], "formation_energy_with_fermi_level_at_valence_band_top_eV": {"+2": 0.47, "0": 3.58}, "formation_energy_with_fermi_level_in_mid_gap_eV": 2.4, "growth_for_these_energies": {"favours_the_defect": "most", "chemical_potentials_from_elements_at_0_K_eV": {"Sm": -4.84, "Ag": 0.0}, "in_equilibrium_with": ["the phases into which the crystal would decompose, in its place", "elemental Ag", "solid ZnS from the Materials Project", "solid AgGaS₂ from the Materials Project", "solid Sm₃GaS₆ (structure by analogy)", "solid ZnGa₂S₄ from the Materials Project"]}}, "ground_state": {"method": "r²SCAN", "program": "our DFT code", "energy_above_hull_meV_per_atom": 22, "magnetic_order": "none"}, "notes_on_the_results": {"notes": ["Aligned by the mean electrostatic potential, HSE06's valence-band top lies 0.47 eV below r²SCAN's, and its conduction-band bottom 0.21 eV above r²SCAN's, whose gap is 1.25 eV with the supercell's settings. Unless it is said below, a deep level stays put while those edges move, so its depth changes by that edge's shift.", "The level (+2/0) takes more than one electron at once, but there the charge +1 lies 0.08 eV higher with its electron self-trapped (and its self-interaction taken out), so near that a negative U isn't shown.", "At a charge of +2, it has 4 S at 2.65 to 2.72 Å, where Ag had 4 S at 2.55 Å. At a charge of 0, it has 5 S at 2.64 to 2.89 Å, where Ag had 4 S at 2.55 Å, and lies 0.5 Å off the site, and one S atom has moved 1.3 Å towards the defect's site.", "The competing phases have Sm only as trivalent, so a real phase with another valence could raise the defect's least cost. These energies put the crystal 22 meV per atom above its competing phases of other formulas, which is within the functional's error, so it is taken as level with them, which narrows the chemical potentials' range or fixes them.", "The following capture's numbers are only for information, and aren't settled, since one of its two states is never stable. At a charge of +1 the defect can capture a hole from the valence-band top, which frees 1.63 eV. The atoms then move, by 6.7 amu^½ Å in mass-weighted distance, and give 0.70 eV to phonons, so the emission peaks at 0.93 eV. Of that relaxation, 0.10 eV is the correction for the cell's size, mostly for the ions' polarisation beyond it. The motion and its forces are only those within the cell. By the forces that set off that motion, the phonons' mean energy is 28 meV, and so the Huang–Rhys factor is 25. That makes the band 0.33 eV wide at half its height in the cold, and 0.47 eV at 300 K. The two states' parabolas cross 0.31 eV up, which is the classical barrier to capture without light. Any error in HSE06's gap passes into these energies. This capture is at the level (+2/+1), 1.63 eV above the valence-band top and 0.30 eV below the conduction-band bottom. That isn't among the levels above, since the state at a charge of +1 misses being stable by 0.08 eV where it comes nearest. In that state the electron traps itself. 34% of its orbital is on one Ga, with 16% on one Sm and 32% in all on four S nearby. The Ga's 4 bonds to S, of 2.26 to 2.32 Å, lengthen by between 0.10 and 0.23 Å.", "The 4f electrons of Sm are held in the core, so any band edge, level or trapping that they would bring is left out. No run was made at a negative charge, since the search stops where PBEsol shows no level of the defect's own for more electrons, so such a state isn't ruled out.", "With the Fermi level at the valence-band top, the formation energy is 2.10 eV at a charge of +1. By these runs that charge is never stable."]}, "run_times": {"this_property": ["Our DFT code, r²SCAN single point (6 atoms, 64 k-points): 4 s on 4 vCPUs (AMD EPYC 9R45).", "Our DFT code, HSE06 single point with band energies (6 atoms, 135 k-points, bands at 1 k-point): 69 s on 16 vCPUs (Intel Xeon).", "Our DFT code, r²SCAN single point with band energies (6 atoms, 135 k-points, bands at 4 k-points): 13 s on 4 vCPUs (Intel Xeon).", "Our DFT code, r²SCAN DFPT Γ-point phonons, permittivity and Born charges with their ground state (6 atoms, 200 k-points, 1,372-point k-mesh for the density and further k-points of its own for the field's response): 49 s on 16 vCPUs (AMD EPYC).", "pydefect, finite-size charge corrections, 15 runs: 1 to 3 s each on 4 vCPUs (AMD EPYC), summing to 32 s.", "Its runs, timed or not, include those on the perfect crystal, and any on an element, but not those behind its hull of competing phases."]}}